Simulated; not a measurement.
{"subject": "Diffusion of one W adatom on Ru(0001) with a quarter monolayer of C", "series": ["Adatoms on Ru(0001) with a quarter monolayer of C, in which the adatom changes", "W adatoms on Ru(0001), with a quarter monolayer of an adsorbate, in which the adsorbate changes"], "substrate": "The cell has Ru₆₄C₄ and one adatom, in 10.79 × 10.79 Å at 60°, and is 23.2 Å high. It was cut from the hcp crystal (a = 2.697 Å in r²SCAN+rVV10, and r²SCAN+rVV10's c/a of 1.577), with close-packed rows along x, and its lowest 32 atoms are held. The added element's arrangement is a chosen model, p(2×2) and begun in the hcp hollows, and wasn't compared with others, such as mixed, clustered or misfitted ones. The clean slab was relaxed in each semilocal method, also from one random shake, which found nothing lower by over 0.02 eV. No other reconstruction was tried, whatever the real face does.", "method": {"r²SCAN+rVV10": "Plane-wave PAW in the DFT code, with a cutoff of 450 eV (the middle of a smooth one), 3 × 3 k-points centred on Γ, Gaussian smearing of 0.15 eV extrapolated to zero, and a dipole correction. Spin is collinear, with a free moment. Each site and saddle is converged to 0.03 eV/Å on DFT's own forces, and each saddle's DFT curvature along its path is negative or nearly zero, unless a doubt says otherwise. Forces had an SCF tolerance of 1e-6 eV an atom, which is looser than the default. Each energy had the default, and the program's search for lower electronic states.", "PBEsol": "Converged in the same way at its own lattice constant (-0.2%), with a cutoff of 420 eV. Its points began at r²SCAN+rVV10's, and it had no search of its own for other sites or paths.", "RPBE": "Converged in the same way at its own lattice constant (+1.4%), with a cutoff of 420 eV. Its points began at r²SCAN+rVV10's, and it had no search of its own for other sites or paths.", "search": "The learned potential PET-MAD-S v1.6.0 and then PET-OMAD-S v1.0.0, corrected to this case's 27 r²SCAN+rVV10 points, proposed the structures. From 10 unlike places it found 7 sites and traced 15 paths between sites. Exchange with the surface's atoms isn't covered. Every energy here is DFT's, but which sites a saddle joins, and the stability of each point in other directions, rest on that corrected potential.", "left_out": "The energies have no zero-point or thermal part, and no spin–orbit coupling. The cell is neutral, and the surface has no defects but those named."}, "known_errors": ["No measurement on a strained, capped, alloyed or partly covered metal was compared. Against 87 measured barriers on flat faces, mostly of metals, r²SCAN+rVV10's median error is 26% (0.08 eV), more often too high than too low, which misses our mark of 20%. Between cases that share an adatom or a substrate and differ by over 0.1 eV, it has the right order in 169 of 186 pairs, with a mean error of 47% of the mean difference. The measurements have errors too, and those of different laboratories sometimes differ severalfold. On the 67 that all three have, the median errors are 25% in r²SCAN+rVV10, 26% in PBEsol and 19% in RPBE.", "Against 26 measured adsorption energies of metal atoms, nearly all on metals, r²SCAN+rVV10's median error is 26% (0.53 eV; always guessing the measured median gives 15%), and it binds too strongly in 21. That misses our mark of 10%.", "A harder search from other starts, begun on another potential, was made for 24 random cases of this sort. It changed none of 31 barriers by over 0.03 eV, and 2 more had a value in only one of the searches. Rearranged structures are only met by chance, and it met one over 0.1 eV below the usual search's lowest in 1 of those cases. In one its lowest site was 1.6 eV (20%) higher.", "In 15 random cases on flat metals, two more layers with a finer k-mesh and more vacuum changed barriers by a mean of 0.01 eV (2% of their mean size) and at most 0.03 eV, and adsorption energies by a mean of 0.04 eV (1% or less of their mean size) and at most 0.14 eV. In 1 case the larger cell gave no barrier. In one more the two cells' lowest sites were unlike structures, 2.8 eV apart.", "In 11 random cases on flat metals, a wider cell changed barriers by a mean of 0.01 eV (3% of their mean size) and at most 0.07 eV, and adsorption energies by a mean of 0.04 eV (1% of their mean size) and at most 0.11 eV. In one more the two cells' lowest sites were unlike structures, 1.1 eV apart."], "meanings": "An adsorption energy is from the clean slab and the free atom, and is negative where the atom binds. A barrier for hopping is the highest saddle on the lowest route that was found from the adatom's lowest site to a copy of it, less that site's energy. A structure counts as rearranged, and not as a site, if an atom of the slab has left its place, or if the adatom lies over 2 Å below where it would touch the slab from above (by covalent radii). The capping C isn't counted in that height, so a site may lie between the caps or under them. At a site the C may have moved to the next hollow, but not off the slab.", "doubts": ["Some of these results are doubtful; see the notes after them."], "energies_eV": {"barrier for hopping, in the easiest direction": {"r²SCAN+rVV10": 1.141, "PBEsol": 1.176, "RPBE": 1.07}, "adsorption energy": {"r²SCAN+rVV10": -6.899, "PBEsol": -7.832, "RPBE": -6.366}, "adsorption energy in the rearranged structure": {"r²SCAN+rVV10": -7.994}}, "agreement_between_methods": ["The barrier for hopping spans 0.106 eV among these 3 methods, or 9% of their mean size.", "The adsorption energy spans 1.466 eV among these 3 methods, or 21% of their mean size.", "They agree on the sign of each energy that more than one of them gives."], "routes_in_r²SCAN+rVV10": {"barrier for hopping, in the easiest direction": "Routes of this height span the whole plane. On the corrected potential one of them has 7 moves, of 0.8, 0.2, 1.9, 0.3, 1.9, 0.2 and 0.8 Å, and advances by (-5.4, 0.0) Å. A move of under 0.3 Å is the surface's own rearrangement, such as a dimer's flip."}, "sites_and_saddles_in_r²SCAN+rVV10": {"lowest site": {"nearest_neighbours_A": "2 C at 1.95, 2 Ru at 2.52, 1 Ru at 2.65", "height_over_the_clean_slab's_outermost_atom_A": 0.96, "most_displaced_atom_of_the_slab": "C, by 1.46 Å, with its neighbours 1 W at 1.95, 1 Ru at 1.96, 1 Ru at 2.12, 1 Ru at 2.13 Å", "adatom's_Bader_charge_e": 1.13, "adatom's_Hirshfeld_moment_muB": 0.0, "change_in_the_work_function_eV": -1.08, "atoms_around_the_adatom_A": "W 0.00 0.00 0.00; C 0.19 -1.84 -0.62; C 1.69 0.76 -0.62; Ru -1.19 -0.98 -1.99; Ru 0.25 1.52 -1.99; Ru 1.60 -0.92 -1.91; Ru -2.33 1.34 -1.93; Ru 0.26 -3.28 -1.94; Ru 2.97 1.41 -1.94; Ru 0.27 -0.16 -4.15"}, "saddle of the hop": {"energy_over_the_lowest_site_eV": 1.141, "nearest_neighbours_A": "1 C at 2.01, 1 Ru at 2.29, 1 Ru at 2.48, 1 Ru at 2.58", "height_over_the_clean_slab's_outermost_atom_A": 0.8, "most_displaced_atom_of_the_slab": "C, by 1.14 Å, with its neighbours 1 Ru at 1.95, 1 W at 2.01, 1 Ru at 2.02 Å", "adatom's_Bader_charge_e": 0.84, "adatom's_Hirshfeld_moment_muB": 0.0, "change_in_the_work_function_eV": -0.8, "adatom's_rough_share_of_the_motion_along_the_path": 0.4, "atoms_around_the_adatom_A": "W 0.00 0.00 0.00; C 0.88 -1.75 -0.44; Ru 1.00 0.98 -1.81; Ru -0.53 -1.55 -1.87; Ru -1.72 0.82 -1.74; Ru 2.31 -1.48 -1.75; Ru -0.35 3.19 -1.80; Ru -3.08 -1.49 -1.82; Ru 0.94 -0.66 -3.98; Ru 3.60 0.88 -1.92"}, "rearranged structure": {"energy_over_the_lowest_site_eV": -1.095, "nearest_neighbours_A": "3 C at 1.95, 3 Ru at 2.76", "height_over_the_clean_slab's_outermost_atom_A": 1.23, "most_displaced_atom_of_the_slab": "C, by 2.59 Å, with its neighbours 1 W at 1.95, 1 Ru at 1.95, 1 Ru at 2.09, 1 Ru at 2.10 Å", "adatom's_Bader_charge_e": 1.41, "adatom's_Hirshfeld_moment_muB": 0.51, "cell's_moment_muB": 0.47, "change_in_the_work_function_eV": -1.08, "atoms_around_the_adatom_A": "W 0.00 0.00 0.00; C 1.47 -0.85 -0.95; C -0.01 1.69 -0.96; C -1.47 -0.84 -0.96; Ru 1.41 0.81 -2.23; Ru 0.00 -1.62 -2.23; Ru -1.42 0.82 -2.23; Ru -2.76 -1.60 -2.22; Ru 0.00 3.19 -2.22; Ru 2.76 -1.59 -2.22"}}, "clean_surface": {"work_function_eV": {"r²SCAN+rVV10": 5.55, "PBEsol": 5.54, "RPBE": 5.29}, "top_layer's_d_band_centre_from_the_Fermi_level_eV": {"r²SCAN+rVV10": {"Ru": -1.65}}}, "free_atom": {"moment_muB": {"r²SCAN+rVV10": 6.0, "PBEsol": 6.0, "RPBE": 6.0}, "note": "Each is that method's lowest state, while the real atom has 4 unpaired electrons (by ASE's table)."}, "notes_on_the_results": {"doubts": ["The search met a structure in which the atom has gone beneath the surface, or displaced or reacted with its atoms, and which is 1.09 eV lower in r²SCAN+rVV10. So any barriers are those of a metastable adatom, and the barrier to that structure, which wasn't calculated, may be lower.", "In r²SCAN+rVV10 a path between sites that is lower than the hop leads down into a rearranged structure, on the corrected potential. It wasn't counted as a hop, so the atom may well sink or react before it hops, and no rates are given."]}, "run_times": ["r²SCAN+rVV10 relaxation of a bulk metal in the DFT code (2 atoms): 12 s on 8 vCPUs (AMD EPYC).", "r²SCAN+rVV10 relaxation of a clean slab (68 atoms): 675 s on 16 vCPUs (AMD EPYC).", "search for sites and paths on the learned potential PET-MAD-S v1.6.0 (69 atoms): 306 s on 8 vCPUs (AMD EPYC).", "r²SCAN+rVV10 single points that steer the search in the DFT code, 5 runs (69 atoms): 138 to 637 s each on 16 vCPUs (AMD EPYC, AMD EPYC 9755, Intel Xeon, Intel Xeon 6975P-C).", "search for sites and paths on the learned potential PET-OMAD-S v1.0.0, corrected to the DFT points so far, 3 runs (69 atoms): 499 to 634 s each on 8 vCPUs (AMD EPYC).", "search for sites and paths on the learned potential PET-OMAD-S v1.0.0, corrected to the DFT points so far (69 atoms): 371 s on 16 vCPUs (AMD EPYC).", "r²SCAN+rVV10 points that settle a minimum, and its search for lower states, in the DFT code, 2 runs (69 atoms): 1,494 to 2,316 s each on 16 vCPUs (AMD EPYC, Intel Xeon).", "r²SCAN+rVV10 points that settle a saddle, and its search for lower states, in the DFT code, 2 runs (69 atoms): 2,699 to 2,803 s each on 16 vCPUs (Intel Xeon).", "r²SCAN+rVV10 single point of a clean slab, with the search for lower states, in the DFT code (68 atoms): 633 s on 16 vCPUs (AMD EPYC).", "r²SCAN+rVV10 states of a free atom in the DFT code (1 atoms): 31 s on 8 vCPUs (AMD EPYC).", "PBEsol relaxation of a bulk metal in the DFT code (2 atoms): 8 s on 8 vCPUs (AMD EPYC).", "PBEsol relaxation of a clean slab, 2 runs (68 atoms): 26 to 266 s each on 16 vCPUs (AMD EPYC).", "PBEsol single point of a clean slab, with the search for lower states, in the DFT code (68 atoms): 239 s on 16 vCPUs (AMD EPYC).", "PBEsol states of a free atom in the DFT code (1 atoms): 13 s on 8 vCPUs (AMD EPYC).", "PBEsol points that settle a minimum, and its search for lower states, in the DFT code (69 atoms): 300 s on 16 vCPUs (AMD EPYC).", "PBEsol points that settle a saddle, and its search for lower states, in the DFT code, 2 runs (69 atoms): 531 to 532 s each on 16 vCPUs (Intel Xeon 6975P-C).", "RPBE relaxation of a bulk metal in the DFT code (2 atoms): 8 s on 8 vCPUs (AMD EPYC).", "RPBE relaxation of a clean slab, 2 runs (68 atoms): 34 to 379 s each on 16 vCPUs (AMD EPYC).", "RPBE single point of a clean slab, with the search for lower states, in the DFT code (68 atoms): 320 s on 16 vCPUs (AMD EPYC).", "RPBE states of a free atom in the DFT code (1 atoms): 13 s on 8 vCPUs (AMD EPYC).", "RPBE points that settle a minimum, and its search for lower states, in the DFT code (69 atoms): 1,527 s on 16 vCPUs (Intel Xeon).", "RPBE points that settle a saddle, and its search for lower states, in the DFT code, 2 runs (69 atoms): 445 to 618 s each on 16 vCPUs (AMD EPYC, AMD EPYC 9755)."]}